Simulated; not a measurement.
{"formula": "YbCN3H3", "space_group": "P6_3/m", "property": "plasma frequency and Fermi velocity", "method": {"name": "r²SCAN", "program": "The DFT code and BoltzTraP2 26.3.1", "known_error": "In our tests on 28 metals, its plasma frequencies missed the measured ones by 13% in the median and were mostly too high, most of all in the magnets Fe and FeSn, at 1.7 and 2.6 times the measured."}, "notes": ["BoltzTraP2 interpolated the bands from 392 irreducible k-points. The sums over the Fermi surface are at 300 K, without spin–orbit coupling. The plasma frequency is Drude's, unscreened. All electrons are taken to have one mean free path λ, which isn't calculated. Correlations that make electrons heavier are left out.", "The remaining notes are on the crystal's structure and ground state.", "r²SCAN binds trivalent Yb too weakly, by about 0.6 eV for each Yb atom beyond its usual error, and divalent YbCl₂ by 0.4, in our tests against measurement."], "caution": "Some of these results are doubtful; see the notes after them.", "values": {"plasma_frequency_eV": 0.83, "rms_fermi_velocity_1e5_m_per_s": 1.19, "resistivity_times_mean_free_path_1e-16_ohm_m2": 152, "lowest_plasma_frequency_eV": 0.83, "highest_plasma_frequency_eV": 0.85, "resistivity_times_mean_free_path_along_best_axis_1e-16_ohm_m2": 119, "resistivity_times_mean_free_path_along_worst_axis_1e-16_ohm_m2": 178}, "structure": {"cell": {"a": 5.31, "c": 6.602}, "sites": [["Yb", "2b", 0, 0, 0], ["C", "2c", "1/3", "2/3", 0.25], ["N", "6h", 0.1028, 0.3914, 0.25], ["H", "6h", 0.4895, 0.0793, 0.25]], "relaxed_in": "r²SCAN", "starting_structure": "a measured one from the Crystallography Open Database"}, "ground_state": {"method": "r²SCAN", "program": "dft", "energy_above_hull_meV_per_atom": 69, "magnetic_order": "none"}, "notes_on_the_results": {"notes": ["The plasma frequency is 0.83 eV in the ab plane and 0.85 along c, with a root mean square of 0.83. On their own k-mesh, these sums have 0.19 states per eV and atom at the Fermi level.", "The resistivity times λ is 178 × 10⁻¹⁶ Ω m² in the ab plane and 119 along c, with a harmonic mean of 152.", "r²SCAN puts ytterbium's filled 4f states too high, so the real crystal may be a semiconductor, with no Fermi surface.", "In this method it has few carriers, whose number rests on a slight overlap of the bands, so these figures are only rough.", "The remaining notes are on the crystal's structure and ground state.", "r²SCAN puts ytterbium's filled 4f states too high, which often closes a gap. In that functional the crystal's electrons nearly fill whole bands, so the real one may well be a semiconductor.", "Spin–orbit coupling takes the ground state's density of states at the Fermi level from 0.22 to 1.00 per eV per atom. So large a change may come from a sharp peak, and is then unreliable."]}, "run_times": {"this_property": ["r²SCAN single point with band energies, 5 runs (16 atoms, 384 k-points): from 8 s (bands at 56 k-points) to 16 s (bands at 392 k-points) on 16 vCPUs (AMD EPYC), summing to 57 s.", "BoltzTraP2, band interpolation and Boltzmann transport, 3 runs (16 atoms): from 5 s (15 bands, 56 irreducible k-points) to 6 s (16 bands, 392 irreducible k-points) on 4 vCPUs (AMD EPYC), summing to 16 s.", "Together these used 16 vCPU-minutes."]}}